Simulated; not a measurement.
{"formula": "RbBaAlH6", "space_group": "F-43m", "property": "relaxed structure and formation energy", "method": {"name": "r²SCAN", "program": "dft", "known_error": "On compounds other than oxides and halides in our tests, it missed measured formation enthalpies by 0.06 eV per atom and volumes by 1.6% on average. Its competing phases and elements may have used any of our builds. Put on one zero, their energies agreed within 0.13 meV per atom in nine of ten, but about one magnetic run in fifty ended in another state."}, "notes": ["A learned potential took the relaxation's first steps, and DFT finished it. No distortion of lower symmetry was looked for, except any that an order of spins or orbitals brings, so the crystal may be unstable against one.", "The hull is built from a list of measured and predicted phases of these elements, in the same method. Most of those were relaxed by a learned potential and then loosely by DFT, which in a few left the potential's cell as it was.", "The formation energy leaves out zero-point energy, which matters with so much hydrogen.", "The formation energy is relative to bcc Rb, bcc Ba, fcc Al and H₂ molecules.", "The gap in r²SCAN is typically 20 to 30% too narrow, by our tests."], "values": {"formation_energy_eV_per_atom": -0.448, "energy_above_hull_meV_per_atom": 0, "cohesive_energy_eV_per_atom": 2.71, "band_gap_eV": 3.45, "gap_is_direct": false, "least_direct_gap_eV": 3.7, "density_g_per_cm3": 3.28, "volume_Å3_per_atom": 14.39, "magnetic_order": "none", "dimensions_of_bonding": 3, "is_polar": false, "nearest_neighbours_Å": {"Al–H": 1.75, "Ba–H": 2.85, "Rb–H": 2.85}, "neighbours": {"Rb": "12 H at 2.85 Å [RbH₁₂ cuboctahedron]", "Ba": "12 H at 2.85 Å [BaH₁₂ cuboctahedron]", "Al": "6 H at 1.75 Å [AlH₆ octahedron]", "H": "1 Al at 1.75 Å, 2 Rb at 2.85 Å and 2 Ba at 2.85 Å"}, "shortest_distances_of_other_pairs_Å": {"Rb–Al": 3.48, "Ba–Al": 3.48}, "lowest_mixture_of_other_formulas": [{"formula": "Ba2AlH7", "space_group": "C2/c", "share_of_atoms": 0.556, "formation_energy_eV_per_atom": -0.532, "structure_is_from": "the Materials Project"}, {"formula": "Rb2AlH5", "space_group": "P4/mmm", "share_of_atoms": 0.444, "formation_energy_eV_per_atom": -0.31, "structure_is_by_analogy": true}], "energy_above_that_mixture_meV_per_atom": -14}, "structure": {"cell": {"a": 8.032}, "sites": [["Rb", "4a", 0, 0, 0], ["Ba", "4b", 0.5, 0.5, 0.5], ["Al", "4c", 0.25, 0.25, 0.25], ["H", "24g", 0.0322, 0.25, 0.25]], "relaxed_in": "r²SCAN", "before_relaxation": {"source": "a calculated one, made by putting other elements into a structure from the Materials Project or the Crystallography Open Database and relaxing it with the learned potential PET-OMat", "space_group": "F-43m", "cell": {"a": 8.087}, "sites": [["Rb", "4a", 0, 0, 0], ["Ba", "4b", 0.5, 0.5, 0.5], ["Al", "4c", 0.25, 0.25, 0.25], ["H", "24g", 0.032, 0.25, 0.25]]}}, "notes_on_the_results": {"notes": ["Through its 12 H, Ba shares faces with 4 Al, and corners with 12 Ba. Through its 6 H, Al shares faces with 4 Ba. That count leaves out Rb.", "Another structure of this formula, one from Alexandria in space group P3m1, lies 16 meV per atom above the crystal.", "No moments survive from a start with parallel spins.", "The band gap is indirect, from X to Γ. The least direct gap lies at X."]}, "run_times": {"relaxation_and_ground_state": ["The learned potential PET-MAD, first guess at the structure, which DFT may not use (9 atoms): 19 s on 4 vCPUs (Intel Xeon).", "r²SCAN single point, 2 runs (9 atoms): 5 s (4×4×4 k-mesh, spin-polarised) and 5 s (7×7×7 k-mesh) on 4 vCPUs (AMD EPYC).", "r²SCAN relaxation (9 atoms, 4×4×4 k-mesh, 5 steps): 4 s on 4 vCPUs (AMD EPYC).", "r²SCAN single point with band energies, 2 runs (9 atoms, 4×4×4 k-mesh): 4 s (bands at 33 k-points) and 4 s (bands at 6 k-points) on 4 vCPUs (AMD EPYC).", "Together these used 2.7 vCPU-minutes."]}}